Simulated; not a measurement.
{"formula": "SrIn4", "space_group": "I4/mmm", "property": "electron–phonon coupling and superconductivity", "method": {"name": "An attempt at harmonic phonons and their coupling to the electrons by linear response in r²SCAN, without spin–orbit coupling", "program": "dft", "known_error": "In our tests, several metals that have been made had an imaginary phonon in PBEsol, and of the 48 that didn't, three had one in r²SCAN."}, "values": {"electron_phonon_coupling_lambda": null, "superconducting_temperature_K": null}, "structure": {"cell": {"a": 4.905, "c": 12.128}, "sites": [["Sr", "2a", 0, 0, 0], ["In", "4d", 0, 0.5, 0.25], ["In", "4e", 0, 0, 0.3856]], "relaxed_in": "r²SCAN", "starting_structure": "a calculated one from the Materials Project"}, "ground_state": {"method": "r²SCAN", "program": "dft", "energy_above_hull_meV_per_atom": 0, "magnetic_order": "none"}, "notes_on_the_results": {"notes": ["No value is given. In r²SCAN it has an imaginary harmonic phonon, of 2.9i meV at Γ. The crystal may distort, or be held by its atoms' own motion, or the functional may be wrong. A mode this small can also come from too few k-points. Over the two modes of that frequency, In has 100% of the atoms' mean square displacement. That displacement is 100% in the plane of a and b. Of the mean square motion between In and its nearest neighbours (In), 1% is along the bonds and the rest across them. The run stops at the first phonon past about 2.5i meV, so any that it hadn't reached may be more strongly imaginary."]}, "run_times": {"this_property": ["r²SCAN single point, 2 runs (5 atoms): 5 s (75 k-points) and 9 s (576 k-points) on 4 vCPUs (AMD EPYC).", "r²SCAN relaxation (5 atoms, 243 k-points, 2 steps): 7 s on 4 vCPUs (AMD EPYC).", "r²SCAN DFPT electron–phonon coupling with its ground state, Boltzmann resistivity and Eliashberg equations, stopped early after an imaginary phonon (5 atoms, 243 k-points, 9-point q-mesh): 92 s on 16 vCPUs (AMD EPYC).", "Together these used 26 vCPU-minutes."]}}